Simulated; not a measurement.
{"series": "β-Hydride elimination from NEtMe in In(NEtMe)Z2, in the gas", "what_changes": "the ligand Z, which stays", "about": "These values are gathered from the members' own records, and the series may have further members that aren't given here. A pair of members is compared in the methods that have both. The methods disagree on it if two put it in opposite orders, each by more than any stated margin, and it's otherwise too close to tell if one is within that margin. Signs are counted likewise. A percentage is null where the mean size is within the margin. Agreement between methods doesn't show that they're right.", "quantities": [{"quantity": "the reaction's enthalpy at 298 K, in kJ/mol", "methods_and_checks": ["Single points, in Gaussian bases, on PBE0-D3(BJ) structures, with shared vibrational and spin–orbit terms. CCSD(T) is in a triple-zeta basis, with MP2's correction to quadruple zeta. A member may never have been made. The check that follows covers only the members that are marked as within it. On 16 measured enthalpies of reductive elimination (of H2, CH4, SiH4 or a halogen, mostly from groups 13 and 14), ωB97M-V is off by a mean of 11 kJ/mol (3.7%), and passes the marks that were set beforehand."], "members": [{"member": "InH2(NEtMe) (Z = H)", "ωB97M-V": 89.5, "PBE0-D3(BJ)": 98.4, "r²SCAN-D4": 95.6, "ωB97M(2)": 96.4, "CCSD(T)": 96.3}, {"member": "InMe2(NEtMe) (Z = Me)", "ωB97M-V": 89.0, "PBE0-D3(BJ)": 97.2, "r²SCAN-D4": 93.2, "ωB97M(2)": 95.6, "CCSD(T)": 96.2}, {"member": "InCl2(NEtMe) (Z = Cl)", "ωB97M-V": 74.4, "PBE0-D3(BJ)": 82.2, "r²SCAN-D4": 76.8, "ωB97M(2)": 81.1, "CCSD(T)": 79.9}, {"member": "In(NEtMe)3 (Z = NEtMe, ethylmethylamido)", "ωB97M-V": 67.2, "PBE0-D3(BJ)": 73.2, "r²SCAN-D4": 67.3, "ωB97M(2)": 69.9, "CCSD(T)": 69.8}], "agreement": {"margin": 4.0, "all methods": {"on_each_member's_sign": {"agree": 4, "disagree": 0}, "on_each_pair's_order": {"agree": 5, "disagree": 0, "too_close_to_tell": 1}}, "PBE0-D3(BJ) against ωB97M-V": {"on_each_member's_sign": {"agree": 4, "disagree": 0}, "on_each_pair's_order": {"agree": 5, "disagree": 0, "too_close_to_tell": 1}, "mean_difference": 7.73, "mean_absolute_difference_as_percent_of_the_mean_size": 9.7, "mean_absolute_difference_in_changes_between_members_as_percent_of_their_mean_size": 11.2}, "r²SCAN-D4 against ωB97M-V": {"on_each_member's_sign": {"agree": 4, "disagree": 0}, "on_each_pair's_order": {"agree": 5, "disagree": 0, "too_close_to_tell": 1}, "mean_difference": 3.2, "mean_absolute_difference_as_percent_of_the_mean_size": 4.0, "mean_absolute_difference_in_changes_between_members_as_percent_of_their_mean_size": 24.3}, "ωB97M(2) against ωB97M-V": {"on_each_member's_sign": {"agree": 4, "disagree": 0}, "on_each_pair's_order": {"agree": 5, "disagree": 0, "too_close_to_tell": 1}, "mean_difference": 5.72, "mean_absolute_difference_as_percent_of_the_mean_size": 7.2, "mean_absolute_difference_in_changes_between_members_as_percent_of_their_mean_size": 15.6}, "CCSD(T) against ωB97M-V": {"on_each_member's_sign": {"agree": 4, "disagree": 0}, "on_each_pair's_order": {"agree": 5, "disagree": 0, "too_close_to_tell": 1}, "mean_difference": 5.52, "mean_absolute_difference_as_percent_of_the_mean_size": 6.9, "mean_absolute_difference_in_changes_between_members_as_percent_of_their_mean_size": 18.5}}}, {"quantity": "the saddle point's enthalpy over the separate reactants at 298 K, in kJ/mol", "methods_and_checks": ["Single points, in Gaussian bases, on PBE0-D3(BJ) structures, with shared vibrational and spin–orbit terms. CCSD(T) is in a triple-zeta basis, with MP2's correction to quadruple zeta. A member may never have been made. The check that follows covers only the members that are marked as within it. A check on 9 measured activation energies (of β-hydride elimination from alkyls of B, Al and Ga, and of the decay of SiH4, Si2H6 and GeH4) missed its marks, as only 5 gave a saddle in PBE0. With ωB97M-V added for such saddles, 9 of the same cases give one, and ωB97M-V is off by a mean of 10 kJ/mol (6.3%), and most on Si2H6, whose saddle lies under its products. Its changes between like molecules are 83% off, and too few are clear for a verdict."], "members": [{"member": "InH2(NEtMe) (Z = H)", "ωB97M-V": 128.1, "PBE0-D3(BJ)": 125.7, "r²SCAN-D4": 114.0, "ωB97M(2)": 130.7, "CCSD(T)": 130.0}, {"member": "InMe2(NEtMe) (Z = Me)", "ωB97M-V": 130.8, "PBE0-D3(BJ)": 127.1, "r²SCAN-D4": 113.6, "ωB97M(2)": 133.4, "CCSD(T)": 132.5}, {"member": "InCl2(NEtMe) (Z = Cl)", "ωB97M-V": 146.2, "PBE0-D3(BJ)": 144.2, "r²SCAN-D4": 133.8, "ωB97M(2)": 148.3, "CCSD(T)": 148.3}, {"member": "In(NEtMe)3 (Z = NEtMe, ethylmethylamido)", "ωB97M-V": 137.7, "PBE0-D3(BJ)": 134.5, "r²SCAN-D4": 120.5, "ωB97M(2)": 139.7, "CCSD(T)": 138.8}], "agreement": {"margin": 4.0, "all methods": {"on_each_member's_sign": {"agree": 4, "disagree": 0}, "on_each_pair's_order": {"agree": 5, "disagree": 0, "too_close_to_tell": 1}}, "PBE0-D3(BJ) against ωB97M-V": {"on_each_member's_sign": {"agree": 4, "disagree": 0}, "on_each_pair's_order": {"agree": 5, "disagree": 0, "too_close_to_tell": 1}, "mean_difference": -2.82, "mean_absolute_difference_as_percent_of_the_mean_size": 2.1, "mean_absolute_difference_in_changes_between_members_as_percent_of_their_mean_size": 9.6}, "r²SCAN-D4 against ωB97M-V": {"on_each_member's_sign": {"agree": 4, "disagree": 0}, "on_each_pair's_order": {"agree": 5, "disagree": 0, "too_close_to_tell": 1}, "mean_difference": -15.2, "mean_absolute_difference_as_percent_of_the_mean_size": 11.2, "mean_absolute_difference_in_changes_between_members_as_percent_of_their_mean_size": 28.6}, "ωB97M(2) against ωB97M-V": {"on_each_member's_sign": {"agree": 4, "disagree": 0}, "on_each_pair's_order": {"agree": 5, "disagree": 0, "too_close_to_tell": 1}, "mean_difference": 2.33, "mean_absolute_difference_as_percent_of_the_mean_size": 1.7, "mean_absolute_difference_in_changes_between_members_as_percent_of_their_mean_size": 3.8}, "CCSD(T) against ωB97M-V": {"on_each_member's_sign": {"agree": 4, "disagree": 0}, "on_each_pair's_order": {"agree": 5, "disagree": 0, "too_close_to_tell": 1}, "mean_difference": 1.7, "mean_absolute_difference_as_percent_of_the_mean_size": 1.3, "mean_absolute_difference_in_changes_between_members_as_percent_of_their_mean_size": 5.2}}}]}